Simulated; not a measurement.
{"formula": "HfPdAuIn", "space_group": "F-43m", "property": "Bader charges", "method": {"name": "r²SCAN, with Bader's analysis of the density", "program": "our DFT code", "known_error": "In our tests on over 100 crystals, our DFT code's and VASP's mean charges of an element differed by 0.01 e in the median, and by about 0.3 e at most, in perchlorates, where our DFT code's match a calculation with all the electrons."}, "notes": ["A Bader charge is not an oxidation state: in a salt it's usually smaller, and in an alloy it also counts how the atoms share the space.", "Our own script averages the atoms' charges, and gives any maximum of the density on a bond between two like atoms of a non-metal or metalloid to those atoms.", "Electrons between the atoms, as in an electride, count as an atom's unless the density has a maximum there.", "The values leave out spin–orbit coupling."], "structure": {"cell": {"a": 6.639}, "sites": [["Hf", "4a", 0, 0, 0], ["Pd", "4c", 0.25, 0.25, 0.25], ["Au", "4d", 0.75, 0.75, 0.75], ["In", "4b", 0.5, 0.5, 0.5]], "relaxed_in": "r²SCAN", "starting_structure": "a calculated one from the Alexandria database"}, "values": {"mean_charges_e": {"Hf": 1.77, "Pd": -0.98, "Au": -1.24, "In": 0.44}, "mean_basin_volumes_Å3": {"Hf": 13.7, "Pd": 19.9, "Au": 22.5, "In": 17.0}}, "ground_state": {"method": "r²SCAN", "program": "our DFT code", "energy_above_hull_meV_per_atom": 68, "magnetic_order": "none"}, "run_times": {"this_property": ["Our DFT code, r²SCAN single point with Bader charges (4 atoms, 14×14×14 k-mesh): 15 s on 4 vCPUs (AMD EPYC)."]}}